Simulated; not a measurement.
{"formula": "Sr2Ni4SnGe3", "space_group": "P-4m2", "property": "electric field gradients and quadrupole couplings", "method": {"name": "r²SCAN", "program": "dft", "known_error": "In our tests on 74 crystals, 83 quadrupole couplings of various elements lay typically 10% from the measured ones, and within 25% four times in five, though small ones can be far off."}, "notes": ["Spin–orbit coupling is left out, which can move the gradients at and beside Sn. In our tests it moved some heavy elements' by next to nothing, and Bi's in Bi₂Se₃ by over half."], "caution": "Some of these results are doubtful; see the notes after them.", "structure": {"cell": {"a": 4.249, "c": 9.992}, "sites": [["Sr", "2g", 0, 0.5, 0.2406], ["Ni", "1a", 0, 0, 0], ["Ni", "1b", 0.5, 0.5, 0], ["Ni", "2g", 0, 0.5, 0.6384], ["Sn", "1c", 0.5, 0.5, 0.5], ["Ge", "1d", 0, 0, 0.5], ["Ge", "2g", 0, 0.5, 0.8863]], "relaxed_in": "r²SCAN", "starting_structure": "a calculated one from the Alexandria database"}, "values": {"sites": null}, "ground_state": {"method": "r²SCAN", "program": "dft", "energy_above_hull_meV_per_atom": 64, "magnetic_order": "none"}, "notes_on_the_results": {"notes": ["The gradients are for atoms at rest. Vzz is the tensor's principal value of largest size, in 10²¹ V/m², and η its asymmetry. C_Q is the size of eQVzz/h, for ⁷³Ge, which has spin 9/2 and Q = −196 mb (Stone, IAEA, INDC(NDS)-0833, 2021). A site's number counts its element's sites in the structure's order. None is given as a value, since a gradient at Ge didn't settle.", "At Ge1, Vzz = −9.57 along c and η = 0, so ⁷³Ge has C_Q = 45.3 MHz and its highest NQR line at 7.56 MHz.", "The gradient at Ge2 didn't settle, since its Vzz of about +0.12 changes by 0.05 on a coarser mesh of k-points.", "By Löwdin's projections, Ge1's p orbital along the axis of Vzz holds 1.14 electrons, and the two across it 0.91 each on average. These counts move charge from anions to cations, so they compare only between sites with like neighbours, and to about 0.03 electron. In our tests such counts followed large changes of a gradient, but not always those of about 10%.", "Vzz at other sites: Sr +1.68, Ni1 +0.70, Ni2 +0.75, Ni3 −2.39, Sn −17.8.", "At another element's site that isn't called unsure, a coarser mesh of k-points may change the gradient by up to a quarter, or by 0.04 × 10²¹ V/m² where it is small."]}, "run_times": {"this_property": ["r²SCAN single point with electric field gradients (10 atoms, 2,250 k-points): 45 s on 16 vCPUs (AMD EPYC).", "r²SCAN single point with electric field gradients (10 atoms, 1,024 k-points): 69 s on 4 vCPUs (AMD EPYC).", "r²SCAN single point (10 atoms, 486 k-points): 56 s on 4 vCPUs (AMD EPYC).", "Together these used 20 vCPU-minutes."]}}